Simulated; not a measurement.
{"formula": "Ti2VMo6", "space_group": "C2/m", "property": "electric field gradients and quadrupole couplings", "method": {"name": "r²SCAN", "program": "dft", "known_error": "In our tests on 74 crystals, none a known magnet or with a U, 83 quadrupole couplings lay typically 10% from the measured ones, but small ones can be far off, and in four salts with nearly degenerate d orbitals Fe's Mössbauer splittings were mostly 1.6 to 3 times too large."}, "notes": ["The gradients are for atoms at rest. Vzz is the tensor's principal value of largest size. A coupling is the size of eQVzz/h, for the isotope's tabulated quadrupole moment Q (Stone, IAEA, INDC(NDS)-0833, 2021). A site's number counts its element's sites in the structure's order.", "The gradients are those of the magnetic state, whose order, uneven filling of the orbitals or slight distortion can give a site a gradient or an asymmetry that the structure's symmetry forbids. Where it makes a site's atoms differ, the largest is given. An NQR line leaves out the hyperfine field of that order, which would split it."], "caution": "Some of these results are doubtful; see the notes after them.", "structure": {"cell": {"a": 12.954, "b": 4.377, "c": 5.221, "beta": 110.77}, "sites": [["Ti", "4i", 0.1128, 0, 0.563], ["V", "2a", 0, 0, 0], ["Mo", "4i", 0.2228, 0, 0.1225], ["Mo", "4i", 0.3351, 0, 0.6737], ["Mo", "4i", 0.4473, 0, 0.2227]], "relaxed_in": "r²SCAN", "starting_structure": "a calculated one from the Alexandria database"}, "values": {"sites": {"Ti": {"Vzz_1e21_V_per_m2": 0.93, "asymmetry": 0.83, "isotope": "49Ti", "quadrupole_coupling_size_MHz": 5.57, "highest_NQR_line_MHz": 1.11}, "V": {"Vzz_1e21_V_per_m2": 1.05, "asymmetry": 0.75, "Vzz_axis": "at 82° to its shortest bond (to Mo)", "isotope": "51V", "quadrupole_coupling_size_MHz": 1.32, "highest_NQR_line_MHz": 0.266}, "Mo1": {"Vzz_1e21_V_per_m2": -0.74, "asymmetry": 0.8, "isotope": "95Mo", "quadrupole_coupling_size_MHz": 0.392, "highest_NQR_line_MHz": 0.107}, "Mo2": {"Vzz_1e21_V_per_m2": -1.77, "asymmetry": 0.89, "isotope": "95Mo", "quadrupole_coupling_size_MHz": 0.94, "highest_NQR_line_MHz": 0.253}, "Mo3": {"Vzz_1e21_V_per_m2": 2.83, "asymmetry": 0.53, "isotope": "95Mo", "quadrupole_coupling_size_MHz": 1.51, "highest_NQR_line_MHz": 0.431}}}, "ground_state": {"method": "r²SCAN", "program": "dft", "energy_above_hull_meV_per_atom": 28, "magnetic_order": "ferromagnetic", "kind_of_order_is_decided_in_this_method": false}, "notes_on_the_results": {"notes": ["By Löwdin's projections, V's d orbitals hold 3.87 electrons, and dxy + dx²−y² − (dxz + dyz)/2 − dz² is −0.01, with z along the axis of Vzz. These counts move charge from anions to cations, so they compare only between sites with like neighbours, and to about 0.03 electron. A positive imbalance makes Vzz more positive, but uneven p orbitals, which aren't counted, often outweigh it.", "At Ti, Mo1, Mo2 and Mo3, a coarser mesh of k-points may change the gradient by up to a quarter, or by 0.04 × 10²¹ V/m² where it is small.", "Where the asymmetry is near 1, Vzz's sign and axis say little.", "The remaining notes are on the crystal's structure and ground state.", "The magnetic order is undecided, since the lowest states are too close to rank with confidence. DFT often gives a metal weak moments that the real one lacks, so this one's may not be real."]}, "run_times": {"this_property": ["r²SCAN single point with electric field gradients, 2 runs (9 atoms, spin-polarised): 1.9 min (1,500 k-points) and 3.1 min (3,087 k-points) on 16 vCPUs (AMD EPYC).", "r²SCAN single point (9 atoms, 720 k-points, spin-polarised): 72 s on 16 vCPUs (AMD EPYC).", "Together these used 99 vCPU-minutes."]}}